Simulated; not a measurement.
{"formula": "ZrTi4Ru", "space_group": "C2/m", "property": "electric field gradients and quadrupole couplings", "method": {"name": "r²SCAN", "program": "dft", "known_error": "In our tests on 74 crystals, 83 quadrupole couplings of various elements lay typically 10% from the measured ones, and within 25% four times in five, though small ones can be far off."}, "notes": ["The gradients are for atoms at rest. Vzz is the tensor's principal value of largest size. A coupling is the size of eQVzz/h, for the isotope's tabulated quadrupole moment Q (Stone, IAEA, INDC(NDS)-0833, 2021). A site's number counts its element's sites in the structure's order."], "caution": "Some of these results are doubtful; see the notes after them.", "values": {"sites": {"Zr": {"Vzz_1e21_V_per_m2": 5.75, "asymmetry": 0.4, "isotope": "91Zr", "quadrupole_coupling_size_MHz": 24.5, "highest_NQR_line_MHz": 7.13}, "Ti1": {"Vzz_1e21_V_per_m2": -1.4, "asymmetry": 0.16, "Vzz_axis": "along a", "isotope": "49Ti", "quadrupole_coupling_size_MHz": 8.38, "highest_NQR_line_MHz": 1.79}, "Ti2": {"Vzz_1e21_V_per_m2": -2.47, "asymmetry": 0.65, "Vzz_axis": "along b", "isotope": "49Ti", "quadrupole_coupling_size_MHz": 14.8, "highest_NQR_line_MHz": 3.02}, "Ru": {"Vzz_1e21_V_per_m2": 4.89, "asymmetry": 0.89, "isotope": "101Ru", "quadrupole_coupling_size_MHz": 54.4, "highest_NQR_line_MHz": 14.7}}}, "structure": {"cell": {"a": 9.777, "b": 4.525, "c": 5.578, "beta": 123.09}, "sites": [["Zr", "2a", 0, 0, 0], ["Ti", "4i", 0.294, 0, 0.6499], ["Ti", "4i", 0.3473, 0, 0.1919], ["Ru", "2c", 0, 0, 0.5]], "relaxed_in": "r²SCAN", "starting_structure": "a calculated one from the Alexandria database"}, "ground_state": {"method": "r²SCAN", "program": "dft", "energy_above_hull_meV_per_atom": 38, "magnetic_order": "none"}, "notes_on_the_results": {"notes": ["At Zr and Ru, a coarser mesh of k-points may change the gradient by up to a quarter, or by 0.04 × 10²¹ V/m² where it is small.", "Where the asymmetry is near 1, Vzz's sign and axis say little."]}, "run_times": {"this_property": ["r²SCAN single point with electric field gradients, 2 runs (6 atoms): 13 s (1,944 k-points) and 25 s (3,888 k-points) on 16 vCPUs (AMD EPYC)."]}}